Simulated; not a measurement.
{"formula": "Ba2CdB6O12", "space_group": "R-3", "property": "spin–orbit splittings at the band edges", "method": {"name": "r²SCAN with spin–orbit coupling", "program": "dft", "known_error": "In our tests on 11 semiconductors with no atom heavier than tellurium, r²SCAN's split-off energies were typically 5% under the measured ones (in Carrier and Wei, arXiv:cond-mat/0403409), while its gaps are usually too narrow, and its spin splittings have had only one test against measurement (Sakano et al., arXiv:1205.3005)."}, "notes": ["The bands, and so the gap, were made self-consistent with spin–orbit coupling, with no atom moved.", "The crystal has an inversion, which with time reversal keeps every level twofold, so no band's spins are split.", "Coordinates of k are in the reciprocal axes of the conventional cell.", "The remaining notes are on the crystal's structure and ground state.", "The gap in r²SCAN is typically 20 to 30% too narrow, by our tests."], "values": {"r²SCAN_gap_without_the_coupling_eV": 5.14, "r²SCAN_gap_with_the_coupling_eV": 5.14, "valence_top_at": "near k = (0.1, 0.44, 0.74)", "conduction_bottom_at": "Γ", "valence_spin_splitting_meV": 0, "valence_spin_splitting_coefficient_α_eV_Å": 0, "conduction_spin_splitting_meV": 0, "conduction_spin_splitting_coefficient_α_eV_Å": 0}, "measured": ["Measured: band gap 4.59 eV (powder, UV-vis-NIR diffuse reflectance)."], "structure": {"cell": {"a": 7.161, "c": 17.268}, "sites": [["Ba", "6c", 0, 0, 0.2092], ["Cd", "3a", 0, 0, 0], ["B", "18f", 0.0478, 0.2187, 0.5861], ["O", "18f", 0.0008, 0.2488, 0.9141], ["O", "18f", 0.0455, 0.211, 0.4119]], "relaxed_in": "r²SCAN", "starting_structure": "a calculated one from the Materials Project"}, "ground_state": {"method": "r²SCAN", "program": "dft", "energy_above_hull_meV_per_atom": 0, "magnetic_order": "none"}, "notes_on_the_results": {"notes": ["Without the coupling, neither edge is a threefold level that lies clear of the other bands, so no split-off energy is given."]}, "run_times": {"this_property": ["r²SCAN+SOC single point with band energies (21 atoms, 50 k-points, with a search for the band edges over many further k-points): 11 s on 16 vCPUs (AMD EPYC)."]}}